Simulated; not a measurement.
{"formula": "ZrCuGe", "space_group": "P4/nmm", "property": "relaxed structure and formation energy", "method": {"name": "r²SCAN", "program": "dft", "known_error": "On alloys and other crystals with few anions or none in our tests, it missed measured formation enthalpies by 0.05 eV per atom and volumes by 1.5% on average. Its competing phases and elements may have used any of our builds. Put on one zero, their energies agreed within 0.13 meV per atom in nine of ten, but about one magnetic run in fifty ended in another state."}, "notes": ["A learned potential took the relaxation's first steps, and DFT finished it. No distortion of lower symmetry was looked for, except any that an order of spins or orbitals brings, so the crystal may be unstable against one.", "The hull is built from a list of measured and predicted phases of these elements, in the same method. Most of those were relaxed by a learned potential and then loosely by DFT, which in a few left the potential's cell as it was.", "In our tests the cohesive energies of 22 transition metals missed by 0.4 eV per atom on average, and a compound carries its elements' errors in proportion.", "The states at the Fermi level are averaged over about 0.1 eV.", "The formation energy is relative to ω-Zr (lower in r²SCAN than its usual form), fcc Cu and diamond Ge."], "values": {"formation_energy_eV_per_atom": -0.642, "energy_above_hull_meV_per_atom": 0, "cohesive_energy_eV_per_atom": 5.13, "band_gap_eV": 0.0, "states_at_fermi_level_per_eV_per_atom": 0.36, "unenhanced_sommerfeld_coefficient_mJ_per_K2_per_mol_of_atoms": 0.86, "density_g_per_cm3": 7.73, "volume_Å3_per_atom": 16.28, "magnetic_order": "none", "dimensions_of_bonding": 3, "is_polar": false, "nearest_neighbours_Å": {"Cu–Ge": 2.49, "Zr–Ge": 2.79}, "neighbours": {"Zr": "5 Ge (4 at 2.79 and 1 at 2.80 Å), 4 Cu at 3.00 Å and 4 Zr at 3.41 Å", "Cu": "4 Ge at 2.49 Å, 4 Cu at 2.70 Å and 4 Zr at 3.00 Å [cuboctahedron]", "Ge": "4 Cu at 2.49 Å and 5 Zr (4 at 2.79 and 1 at 2.80 Å)"}, "shortest_distances_of_other_pairs_Å": {"Ge–Ge": 3.81}, "lowest_mixture_of_other_formulas": [{"formula": "Zr2CuGe2", "space_group": "C2/m", "share_of_atoms": 0.833, "formation_energy_eV_per_atom": -0.72, "structure_is_from": "Alexandria"}, {"formula": "Cu", "share_of_atoms": 0.167}], "energy_above_that_mixture_meV_per_atom": -43}, "structure": {"origin_choice": 2, "cell": {"a": 3.814, "c": 6.713}, "sites": [["Zr", "2c", 0.25, 0.25, 0.3445], ["Cu", "2a", 0.75, 0.25, 0], ["Ge", "2c", 0.25, 0.25, 0.7609]], "relaxed_in": "r²SCAN", "before_relaxation": {"source": "a calculated one from the Alexandria database", "space_group": "P4/nmm", "origin_choice": 2, "cell": {"a": 3.825, "c": 6.806}, "sites": [["Zr", "2c", 0.25, 0.25, 0.3476], ["Cu", "2a", 0.75, 0.25, 0], ["Ge", "2c", 0.25, 0.25, 0.7597]]}}, "notes_on_the_results": {"notes": ["Another structure of this formula, one built by analogy with a form of HfCuGe, in space group I4/mmm, lies 1 meV per atom below the crystal, which counts as a tie, and has nearly the same volume.", "Another structure of this formula, one from the Materials Project in space group Pnma, lies 5 meV per atom above the crystal, which counts as a tie, and has nearly the same volume.", "No lower state came from starting with parallel spins."]}, "run_times": {"relaxation_and_ground_state": ["The learned potential PET-MAD, first guess at the structure, which DFT may not use (6 atoms): 11 s on 4 vCPUs (AMD EPYC).", "r²SCAN single point, 5 runs (6 atoms): from 7 s (384 k-points, light settings) to 14 s (100 k-points, spin-polarised) on 4 vCPUs (Intel Xeon), summing to 57 s.", "r²SCAN relaxation (6 atoms, 384 k-points, 5 steps): 12 s on 4 vCPUs (Intel Xeon).", "r²SCAN relaxation (6 atoms, 810 k-points, 3 steps): 9 s on 16 vCPUs (Intel Xeon).", "r²SCAN single point with band energies (6 atoms, 400 k-points, bands at 209 k-points): 14 s on 4 vCPUs (Intel Xeon).", "Together these used 8.7 vCPU-minutes."]}}